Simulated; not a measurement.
{"formula": "PtV2Se6", "space_group": "C2/m", "property": "band gap", "method": {"name": "HSE06, without phonons or spin–orbit coupling", "program": "dft", "known_error": "In our tests HSE06 left no gap in two magnets that are measured to have one of about 1 eV or more."}, "notes": ["The calculation keeps the crystal's symmetry, so it could miss a gap that needs orbitals or charges to order, or atoms to pair.", "The remaining notes are on the crystal's structure and ground state.", "Without a U, r²SCAN+rVV10 can turn an insulating sulfide or selenide with moments into a metal, as r²SCAN did GaV₄S₈ in our tests, though most such metals had no gap in HSE06 either.", "r²SCAN+rVV10 can give a metal moments that are too large, or that the real one lacks, and can choose the wrong order."], "caution": "Some of these results are doubtful; see the notes after them.", "values": {"band_gap_eV": 0.0}, "structure": {"cell": {"a": 13.01, "b": 3.507, "c": 8.469, "beta": 104.3}, "sites": [["Pt", "2a", 0, 0, 0], ["V", "4i", 0.318, 0, 0.6424], ["Se", "4i", 0.0371, 0, 0.3046], ["Se", "4i", 0.3179, 0, 0.3544], ["Se", "4i", 0.3592, 0, 0.9557]], "relaxed_in": "r²SCAN+rVV10", "starting_structure": "a calculated one from the Alexandria database"}, "ground_state": {"method": "r²SCAN+rVV10", "program": "dft", "energy_above_hull_meV_per_atom": 27, "band_gap_eV": 0.0, "band_gap_with_spin_orbit_eV": 0.0, "magnetic_order": "antiferromagnetic"}, "notes_on_the_results": {"notes": ["HSE06's state is the lower of two that were found with the d or f orbitals filled differently, by 3 meV per atom."]}, "run_times": {"this_property": ["HSE06 single point with band energies, 2 runs (18 atoms, 48 k-points, bands at 11 k-points, spin-polarised): 2.6 to 7.6 min each on 32 vCPUs (Intel Xeon).", "PBEsol+U single point, 5 runs (18 atoms, 12 k-points, spin-polarised): 21 to 86 s each on 4 vCPUs, summing to 4.7 min.", "PBEsol+U search for the lowest filling of the orbitals (18 atoms, 12 k-points, spin-polarised, light settings): 6.5 min on 4 vCPUs (AMD EPYC).", "PBEsol+U single point (18 atoms, 12 k-points, spin-polarised): 33 s on 4 vCPUs (Intel Xeon).", "Together these used 6.2 vCPU-hours."]}}